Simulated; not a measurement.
{"step": "Rh(acac)3* + H* → Rh(acac)2* + Hacac*", "abbreviations": {"Hacac": "acetylacetone (enol), C5H8O2", "acac": "acetylacetonate, C5H7O2"}, "face": "MnP-type RhSi(011)", "about": "Part of a network of reactions for the thermal atomic layer deposition of RhSi on itself. The slab was cut from the crystal at rev-vdW-DF2's lattice (a = 5.570, b = 3.107, c = 6.393 Å), and is 7.0 Å thick, with its lowest 50% of atoms held and Si outermost. In rev-vdW-DF2 it had the lowest surface energy of 38 endings of 9 low-index faces that aren't polar, each in its smallest cell, at chemical potentials midway between those of the film's equilibria with its two neighbouring solids. In rev-vdW-DF2's tests of this slab with Cl, CO and an adatom, a finer k-mesh than the energies' moved an energy of adsorption by up to 0.02 eV (1.2%), and more held layers by 0.05 eV (3.8%), where the percentages are of those energies' mean size. The film is taken to be this form of the crystal, though it may grow in another, or be amorphous.", "method": "Plane-wave PAW DFT in our DFT code. rev-vdW-DF2 made the structures and vibrations, from starts that learned potentials proposed, and r²SCAN+rVV10, optB88-vdW and RPBE are single points on those structures. optB88-vdW is close kin to rev-vdW-DF2, so their agreement shows little, and RPBE has no dispersion, so it binds large fragments too weakly. A star marks what is adsorbed. Each fragment is alone in its cell on a clean face, where a film that grows is crowded and rough. Energies are electronic, with no zero-point energy unless they say so. The slab is Rh48Si48, with its lowest 48 atoms held, in a cell of 1.58 nm² by 27.5 Å, with a dipole correction. Its k-mesh is 2×2 shifted for structures and 2×2 shifted for energies, which are extrapolated from a Gaussian smearing of 0.2 eV. Each energy had a search for lower electronic states. rev-vdW-DF2's also tested for a magnet, and the other methods have spin only where it found one. Wavenumbers are with the slab held still, so by the reduced mass the stretch of a bond to one of its atoms is too low, by up to about half where that atom is much the lighter. Reactants and products are each at their lowest found, and apart, from runs that aren't among those timed here. For a metal complex that any cycle doses, a whole silane, H2, O2, O3 and N2O, that is only among the forms in which it lands from the gas. Atoms count as bonded within 1.22 times the sum of their covalent radii plus 0.1 Å, and hollows of different stacking aren't told apart.", "search": "The learned potential PET-MAD began 64 scans, and refined the lowest, which it also tried at 24 other places. Another learned potential climbed from 32 copies of the lowest tops. DFT tried 2 of the lowest paths, and a lower one may exist. Moves between sites and conformers are taken to be faster than the step. One calculator jumped between all these structures, which is the likely cause of any warning on its trajectory's energy.", "known_errors": ["Against 15 barriers of small molecules on Ru, Rh, Ir and NiAl, derived from measurements (three are those of functionals that match molecular beams, one of them RPBE), the mean absolute error was 0.41 eV (46% of the mean size) in rev-vdW-DF2, 0.50 (55%) in r²SCAN+rVV10, 0.35 (39%) in optB88-vdW and 0.16 (18%) in RPBE. On average rev-vdW-DF2 put the 7 from the gas 0.56 eV (77%) too low, the 5 splittings on the surface 0.29 eV (31%) too low and the 3 recombinations 0.28 eV (22%) too high. In rev-vdW-DF2, 29 differences between them of over 0.2 eV (0.87 on average) were 58% off, and 86% had the right sign. So rev-vdW-DF2 missed our pass mark (0.2 eV and 25%, with differences under 50% off and 85% right in sign). RPBE met it. Trends between faces are barely tested. No measured case had a halogen, a precursor or a large ligand, or was on Mo or a silicide.", "In all 26 whole reactions that were checked against tabulated enthalpies (of metal halides, carbonyls and RuO₄), all four methods put the way from the gaseous precursor to the film too far uphill, by a mean 1.6 to 1.9 eV a molecule (47% to 57% of the mean size). Their spread doesn't show this error, and how it's shared among the steps is unknown.", "A random 162 steps were searched again on PET-MAD alone, about three times as hard and from another seed. In rev-vdW-DF2 its top was over 0.1 eV lower (about 14% of a typical barrier) in 24, and that much higher in 11. Only 10 of the lower ones were converged saddles that lead to the products, and those were at most 0.5 eV lower.", "As a test of the program alone, VASP made r²SCAN+rVV10 single points on the same structures for 1099 steps of smaller fragments without spin. Its barriers differed from our DFT code's by a mean 0.004 eV (0.6% of their mean size), and by at most 0.03."], "outcome": "On the lowest proposed path DFT couldn't converge this step's saddle, so the barrier is only an estimate, which may be too high or too low. The top is no stationary point: DFT relaxed it with its reacting coordinates held where PET-MAD's path was highest, and with springs on any other bond within the adsorbate that was about to part. Its distances from the slab were held too, as a first relaxation slid away from that point or was otherwise unsound. ", "reaction_energy_eV": {"rev-vdW-DF2": -2.75, "r²SCAN+rVV10": -2.78, "optB88-vdW": -2.79, "RPBE": -2.51, "range": "0.28 eV, 10% of their mean size (0.04 eV without RPBE)", "signs": "agree"}, "in_rev-vdW-DF2": {"apart": {"Rh(acac)3*": "C to 1 Si (×2); C to 1 Rh; O to 1 Si", "H*": "H to 1 Si", "Rh(acac)2*": "Rh to 4 Rh and 2 Si; O to 1 Si (×2)", "Hacac*": "O to 1 Si; C to 1 Si"}, "at_the_top": {"bonds_to_the_slab_Å": {"O7–Si(s)": [1.69], "O29–Si(s)": [1.81], "H44–Rh(s)": [1.59]}, "own_bonds_Å": {"C2–C6": 1.49, "C6–O7": 1.32, "C6–C8": 1.37, "C8–C10": 1.43, "C10–C11": 1.51, "Rh1–O15": 2.05, "C10–O15": 1.26, "C16–C20": 1.5, "Rh1–O21": 2.0, "C20–O21": 1.27, "C20–C22": 1.44, "C22–C24": 1.37, "C24–C25": 1.49, "Rh1–O29": 2.08, "C24–O29": 1.37, "C30–C34": 1.51, "Rh1–O35": 2.15, "C34–O35": 1.27, "C34–C36": 1.41, "C36–C38": 1.41, "C38–C39": 1.51, "Rh1–O43": 2.02, "C38–O43": 1.28}, "bader_charge_e": -0.98, "bader_charges_e": {"Rh1": 1.11, "C2": 0.0, "C6": 0.66, "O7": -1.38, "C8": -0.04, "C10": 0.82, "C11": 0.01, "O15": -1.09, "C16": 0.01, "C20": 0.81, "O21": -1.04, "C22": -0.01, "C24": 0.55, "C25": 0.02, "O29": -1.27, "C30": 0.02, "C34": 0.78, "O35": -1.07, "C36": -0.07, "C38": 0.76, "C39": 0.02, "O43": -1.04}, "work_function_eV": {"clean": 4.84, "with_it": 3.45}, "d_band_centre_of_the_bonded_atoms_when_clean_eV": -2.06, "moment_of_the_cell_μB": 0.55, "largest_move_of_a_slab_atom_Å": 0.23, "wavenumbers_cm-1": "8 36 41 43 49 63 67 71 77 81 85 97 101 104 114 127 144 148 152 159 160 174 181 184 202 214 219 224 230 237 251 261 279 306 339 355 377 383 413 418 431 438 487 501 506 513 529 536 565 585 599 603 632 641 661 679 758 776 793 876 916 919 920 933 938 969 986 989 998 998 1000 1006 1007 1009 1010 1012 1022 1144 1173 1187 1220 1242 1250 1323 1324 1332 1335 1338 1340 1343 1365 1395 1396 1402 1403 1404 1405 1414 1417 1418 1425 1426 1432 1453 1482 1497 1504 1551 1576 1576 1983 2801 2885 2921 2936 2948 2949 2969 2985 2986 3001 3009 3015 3027 3038 3042 3043 3050 3051 3080 3091 3098"}}, "notes": ["Rh(acac)3* is taken as it lands from the gas, with no full bond from its Rh to the slab. A form with one may be much lower, and may be the one in which it lands on another face."], "run_times": ["a search for a fragment's poses with the learned potential PET-MAD (139 atoms): 2,314 s on 16 vCPUs (AMD EPYC).", "a search for a step's saddles with the learned potential PET-MAD (140 atoms): 6,988 s on 16 vCPUs (AMD EPYC).", "rev-vdW-DF2 search for a saddle and its ends in our DFT code, with the learned potential PET-MAD choosing the steps (140 atoms): 19,300 s on 16 vCPUs (AMD EPYC).", "rev-vdW-DF2 relaxation of a slab in our DFT code (96 atoms): 34 s on 16 vCPUs (AMD EPYC).", "rev-vdW-DF2 single point on a slab in our DFT code, with a search for lower electronic states, 3 runs (96 to 140 atoms): 38 to 1,416 s each on 16 vCPUs (AMD EPYC, Intel Xeon).", "r²SCAN+rVV10 single point on a slab in our DFT code, with a search for lower electronic states, 2 runs (96 to 140 atoms): 191 to 416 s each on 16 vCPUs (AMD EPYC).", "optB88-vdW single point on a slab in our DFT code, with a search for lower electronic states, 2 runs (96 to 140 atoms): 39 to 562 s each on 16 vCPUs (AMD EPYC, Intel Xeon).", "RPBE single point on a slab in our DFT code, with a search for lower electronic states, 2 runs (96 to 140 atoms): 37 to 323 s each on 16 vCPUs (AMD EPYC).", "searches for saddles and their ends with a learned potential, and not DFT (140 atoms): 16 s on one shared H100.", "rev-vdW-DF2 relaxation of a held top in our DFT code, with the learned potential PET-MAD choosing the steps (140 atoms): 388 s on 16 vCPUs (AMD EPYC).", "rev-vdW-DF2 force constants of an adsorbate by finite differences in our DFT code, 8 runs (140 atoms): 1,341 to 5,837 s each on 16 vCPUs (AMD EPYC, Intel Xeon)."]}